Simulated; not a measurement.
{"formula": "K4TlBr5", "space_group": "Immm", "property": "relaxed structure and formation energy", "method": {"name": "r²SCAN+rVV10", "program": "our DFT code"}, "notes": ["A learned potential took the relaxation's first steps, and DFT finished it. No distortion of lower symmetry was looked for, except any that an order of spins or orbitals brings, so the crystal may be unstable against one.", "The values with spin–orbit coupling rest on a further run, with no atom moved. All the others leave it out. In our tests on six compounds, our DFT code and VASP differed by 0.01 eV per atom on average in the coupling's effect on the formation energy.", "The hull is built from a list of measured and predicted phases of these elements, in the same method. Most of those were relaxed by a learned potential and then loosely by DFT, which in a few left the potential's cell as it was.", "Without spin–orbit coupling, which lowers free atoms of Tl, Pb, Bi and Po, the cohesive energy is too high.", "A label such as K1 counts that element's sites, in the structure's order.", "The formation energy is relative to bcc K, hcp Tl and solid Br₂.", "Without spin–orbit coupling, the gap in r²SCAN+rVV10 of a halide of Tl or Pb is typically about 10% too narrow.", "With spin–orbit coupling a gap in r²SCAN+rVV10 is usually too narrow, so it needn't be nearer the real one than the gap without."], "values": {"formation_energy_eV_per_atom": -1.768, "energy_above_hull_meV_per_atom": 6, "cohesive_energy_eV_per_atom": 3.11, "band_gap_eV": 3.98, "gap_is_direct": false, "least_direct_gap_eV": 4.02, "density_g_per_cm3": 3.59, "volume_Å3_per_atom": 35.19, "magnetic_order": "none", "formation_energy_with_spin_orbit_eV_per_atom": -1.749, "band_gap_with_spin_orbit_eV": 3.5, "least_direct_gap_with_spin_orbit_eV": 3.53, "dimensions_of_bonding": 3, "is_polar": false, "nearest_neighbours_Å": {"K–Br": 3.26, "Tl–Br": 3.28}, "neighbours": {"K1": "6 Br (2 at 3.26, 2 at 3.27 and 2 at 3.28 Å) [KBr₆ octahedron]", "K2": "6 Br (4 at 3.27 and 2 at 3.28 Å) [KBr₆ octahedron]", "Tl": "6 Br (2 at 3.28 and 4 at 3.32 Å) [TlBr₆ octahedron]", "Br1": "4 K at 3.27 Å and 2 Tl at 3.28 Å", "Br2": "4 K (2 at 3.26 and 2 at 3.28 Å) and 2 Tl at 3.32 Å", "Br3": "6 K (4 at 3.27 and 2 at 3.28 Å)"}, "lowest_mixture_of_other_formulas": [{"formula": "KBr", "space_group": "Fm-3m", "share_of_atoms": 0.8, "formation_energy_eV_per_atom": -1.979, "structure_is_from": "the Materials Project"}, {"formula": "TlBr", "space_group": "Pm-3m", "share_of_atoms": 0.2, "formation_energy_eV_per_atom": -0.954, "structure_is_from": "the Materials Project"}], "energy_above_that_mixture_meV_per_atom": 6}, "structure": {"cell": {"a": 4.626, "b": 6.55, "c": 23.225}, "sites": [["K", "4i", 0, 0, 0.2012], ["K", "4i", 0, 0, 0.4004], ["Tl", "2a", 0, 0, 0], ["Br", "2d", 0.5, 0, 0.5], ["Br", "4j", 0.5, 0, 0.1024], ["Br", "4j", 0.5, 0, 0.3007]], "relaxed_in": "r²SCAN+rVV10", "before_relaxation": {"source": "a calculated one from the Alexandria database", "space_group": "Immm", "cell": {"a": 4.739, "b": 6.695, "c": 23.717}, "sites": [["K", "4i", 0, 0, 0.2008], ["K", "4i", 0, 0, 0.4003], ["Tl", "2a", 0, 0, 0], ["Br", "2d", 0.5, 0, 0.5], ["Br", "4j", 0.5, 0, 0.1018], ["Br", "4j", 0.5, 0, 0.3004]]}}, "notes_on_the_results": {"notes": ["Through its 6 Br, Tl shares edges with 2 Tl, and corners with 2 Tl (Tl–Br–Tl 180°). That count leaves out K.", "Another structure of this formula, one from Alexandria in space group I4/m, is level with the crystal, and has nearly the same volume.", "No moments survive from a start with parallel spins.", "The band gap is indirect, from a point near k = (0.2, 0.5, 0.5) to the zone-boundary point k = (0, 0.5, 0.5). At their nearest, the two edges' k-points lie 0.27 Å⁻¹ apart. The least direct gap lies at the zone-boundary point k = (0, 0.5, 0.5). Here k is in the reciprocal axes of the conventional cell."], "on_the_method": {"known_error": "On compounds with a large volume per atom in our tests, it missed measured formation enthalpies by 0.06 eV per atom and volumes by 1.7% on average. Its competing phases and elements may have used any of our builds. Put on one zero, their energies agreed within 0.13 meV per atom in nine of ten, but about one magnetic run in fifty ended in another state."}}, "run_times": {"relaxation_and_ground_state": ["The learned potential PET-MAD, first guess at the structure, which DFT may not use (10 atoms): 14 s on 4 vCPUs (AMD EPYC).", "Our DFT code, r²SCAN+rVV10 single point, 2 runs (10 atoms): 11 s (15 k-points) and 15 s (25 k-points, spin-polarised) on 4 vCPUs (Intel Xeon).", "Our DFT code, r²SCAN+rVV10 relaxation (10 atoms, 25 k-points, 5 steps): 15 s on 4 vCPUs (Intel Xeon).", "Our DFT code, r²SCAN+rVV10 relaxation (10 atoms, 120 k-points, 2 steps): 6 s on 16 vCPUs (Intel Xeon).", "Our DFT code, r²SCAN+rVV10 single point with band energies, 3 runs (10 atoms, 25 k-points): from 5 s (bands at 68 k-points) to 15 s (bands at 60 k-points) on 16 vCPUs (Intel Xeon), summing to 27 s.", "Our DFT code, r²SCAN+rVV10 single point with band energies, 2 runs (10 atoms, 25 k-points, bands at 17 k-points): 13 to 17 s each on 4 vCPUs (Intel Xeon).", "Our DFT code, r²SCAN+rVV10+SOC single point with band energies, 2 runs (10 atoms, 15 k-points): 10 s (bands at 10 k-points) and 29 s (with a search for the band edges over many further k-points) on 16 vCPUs (Intel Xeon).", "Together these used 25 vCPU-minutes."]}}